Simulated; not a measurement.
{"formula": "Rb3Mn2Cl4F3", "space_group": "Imm2", "property": "orbital make-up of the electronic states", "method": {"name": "r²SCAN+U (U = 1.7 eV on Mn), with Löwdin's projections of the states", "program": "our DFT code", "known_error": "In our tests on eleven compounds of Cr to Ni, VASP's U, which acts on other orbitals than our DFT code's, gave the d states 1 to 9 points more of the valence edge, in one made the lowest empty state another band's, and moved the d states' centre up by up to 0.4 eV and the anion's p down by up to 0.6 in the five where those were compared, while another choice of orbitals often changes a share by 10 to 60% of itself."}, "notes": ["Our DFT code projects the states on free atoms' orbitals, made orthogonal by Löwdin's method, and our own script averages over energy, so counts and shares are approximate.", "A shell's centre is the mean energy of the middle 80% of its filled states, over all its element's atoms, and its marks are the means around their 10% and 90% points. Its count includes its share of the bonds, so a formally empty shell has one too.", "What a shell has below the lowest energy that is counted, as in the 2s bands of N, O and F, is left out, so its count can be short.", "Energies are from the valence-band top, and states are counted down to −12 eV, or −17 for Rb 4p. A shell may have gaps between its marks, so its centre is a mean and needn't be a level. Weight in a distant band can pull a mark far out, and the centre too.", "The U lowers the filled states of the shell that it acts on and raises the empty ones, so these figures depend on its size.", "The shares of the highest filled and the lowest empty state are means over any states that are degenerate with them. Those within 0.3 eV can differ, since a flatter band nearby can outweigh that state.", "These states are calculated without spin–orbit coupling, which would split Rb 4p.", "The remaining notes are on the crystal's structure and ground state.", "In our tests on five chlorides and bromides, the gap in r²SCAN with a U was up to 1.5 eV too narrow. We have tested no fluoride, whose gap may be several eV too narrow.", "r²SCAN+U can choose the wrong magnetic order, or give one to a crystal that really has none."], "caution": "Some of these results are doubtful; see the notes after them.", "values": {"filled_shells": {"Rb 4p": {"electrons_per_atom": 6.0, "centre_eV": -9.1, "lower_mark_eV": -9.3, "upper_mark_eV": -8.8}, "Mn 3d": {"electrons_per_atom": 5.2, "centre_eV": -1.94, "lower_mark_eV": -4.0, "upper_mark_eV": -0.2}, "Cl 3p": {"electrons_per_atom": 5.7, "centre_eV": -1.85, "lower_mark_eV": -3.5, "upper_mark_eV": -1.0}, "F 2p": {"electrons_per_atom": 5.8, "centre_eV": -3.17, "lower_mark_eV": -4.7, "upper_mark_eV": -1.6}}, "shares_within_0.3_eV_of_the_valence_band_top_percent": {"Mn 3d": 57, "Cl 3p": 22, "F 2p": 19, "the rest": 3}, "shares_within_0.3_eV_of_the_conduction_band_bottom_percent": {"Mn 3d": 3, "Cl 3p": 2, "F 2p": 1, "the rest": 94}, "shares_of_the_highest_filled_state_percent": {"Mn 3d": 57, "F 2p": 23, "Cl 3p": 18, "the rest": 2}, "shares_of_the_lowest_empty_state_percent": {"Mn 3d": 1, "Cl 3p": 1, "F 2p": 1, "the rest": 97}}, "structure": {"cell": {"a": 4.232, "b": 25.588, "c": 5.158}, "sites": [["Rb", "2a", 0, 0, 0], ["Rb", "4d", 0, 0.1844, 0.0857], ["Mn", "4d", 0, 0.4168, 0.0824], ["Cl", "4d", 0, 0.3138, 0.0874], ["Cl", "4d", 0, 0.4107, 0.5914], ["F", "2b", 0, 0.5, 0.1077], ["F", "4d", 0, 0.0814, 0.597]], "relaxed_in": "r²SCAN+U (U = 1.7 eV on Mn)", "starting_structure": "a calculated one from the Alexandria database"}, "ground_state": {"method": "r²SCAN+U", "program": "our DFT code", "energy_above_hull_meV_per_atom": 34, "magnetic_order": "antiferromagnetic"}, "notes_on_the_results": {"notes": ["The highest energy at which Rb 4p holds most of the states is −8.79 eV, and the next band begins 3.55 eV above that.", "The rest of the states lies in shells that aren't named, such as most elements' outer s, or in no orbital, as between the atoms. At the conduction-band bottom it is so large that the named shells are a poor description. Most metals' empty p shells aren't projected on, so their neighbours' counts and shares take in part of that weight."]}, "run_times": {"this_property": ["Our DFT code, r²SCAN+U single point with density of states (24 atoms, 4×4×4 k-mesh, 9×9×9 k-mesh for the density of states, spin-polarised): 5.9 min on 16 vCPUs (Intel Xeon)."]}}